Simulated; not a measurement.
{"formula": "Y5Pt2Ge5", "space_group": "C2/m", "property": "orbital make-up of the electronic states", "method": {"name": "r²SCAN, with Löwdin's projections of the states", "program": "our DFT code", "known_error": "In our tests on 61 crystals, our DFT code and VASP agreed within 0.05 eV on a centre and 1 point on a share nine times in ten, but another choice of orbitals often changes a share by 10 to 60% of itself, and typically moves a centre by 0.1 eV, or by 0.3 for an early metal's d and 0.7 for a metal's p."}, "notes": ["Our DFT code projects the states on free atoms' orbitals, made orthogonal by Löwdin's method, and our own script averages over energy, so counts and shares are approximate.", "A shell's centre is the mean energy of the middle 80% of its filled states, over all its element's atoms, and its marks are the means around their 10% and 90% points. Its count includes its share of the bonds, so a formally empty shell has one too.", "Energies are from the Fermi level, and states are counted down to −12 eV, or −17 for Y 4d, Ge 4s and Ge 4p. A shell may have gaps between its marks, so its centre is a mean and needn't be a level. Weight in a distant band can pull a mark far out, and the centre too.", "Densities of states are of both spins, and are converged to about 5%, except beside narrow peaks and in dips. Those at the Fermi level are averaged over about 0.1 eV, so beside a steep edge they take in its tail.", "The rest of the states lies in shells that aren't named, such as most elements' outer s, or in no orbital, as between the atoms. Most metals' empty p shells aren't projected on, so their neighbours' counts and shares take in part of that weight.", "The d shell of Y is wide enough to take in part of the neighbours' states, so its weight in the filled states and at the Fermi level can be too high.", "These states are calculated without spin–orbit coupling, which would split Pt 5d."], "values": {"filled_shells": {"Y 4d": {"electrons_per_atom": 2.0, "centre_eV": -2.59, "lower_mark_eV": -7.5, "upper_mark_eV": -0.4}, "Pt 5d": {"electrons_per_atom": 9.0, "centre_eV": -3.81, "lower_mark_eV": -4.9, "upper_mark_eV": -2.0}, "Ge 4s": {"electrons_per_atom": 1.4, "centre_eV": -8.54, "lower_mark_eV": -10.1, "upper_mark_eV": -4.0}, "Ge 4p": {"electrons_per_atom": 3.0, "centre_eV": -2.54, "lower_mark_eV": -5.4, "upper_mark_eV": -0.6}}, "states_at_the_fermi_level_per_eV_per_atom": 0.32, "mean_states_per_eV_per_atom_in_ranges_from_the_fermi_level": {"−1.5 to 0 eV": 0.58, "−0.3 to 0 eV": 0.38, "0 to 0.3 eV": 0.29, "0 to 1.5 eV": 0.5}, "shares_at_the_fermi_level_percent": {"Y 4d": 44, "Ge 4p": 36, "Pt 5d": 11, "Ge 4s": 4, "the rest": 6}, "states_at_the_fermi_level_per_eV_per_atom_of_its_element": {"Y 4d": 0.34, "Pt 5d": 0.21, "Ge 4s": 0.031, "Ge 4p": 0.28}}, "structure": {"cell": {"a": 15.086, "b": 4.247, "c": 10.939, "beta": 130.98}, "sites": [["Y", "2a", 0, 0, 0], ["Y", "4i", 0.1124, 0, 0.42], ["Y", "4i", 0.1984, 0, 0.8232], ["Pt", "4i", 0.36, 0, 0.7467], ["Ge", "2d", 0, 0.5, 0.5], ["Ge", "4i", 0.2535, 0, 0.3105], ["Ge", "4i", 0.4373, 0, 0.1652]], "relaxed_in": "r²SCAN", "starting_structure": "a calculated one from the Alexandria database"}, "ground_state": {"method": "r²SCAN", "program": "our DFT code", "energy_above_hull_meV_per_atom": 94, "magnetic_order": "none"}, "notes_on_the_results": {"notes": ["Within 1.5 eV of the Fermi level the density of states, per eV and atom and averaged over about 0.1 eV, is highest (0.82) at −0.60 eV. It stays above half of that from −2.58 to −0.28 eV, which reaches beyond those 1.5 eV. Within 1.5 eV of the Fermi level it is lowest (0.27) at +0.15 eV."]}, "run_times": {"this_property": ["Our DFT code, r²SCAN single point with density of states (12 atoms, 9×9×9 k-mesh, 17×17×17 k-mesh for the density of states): 7.3 min on 16 vCPUs (Intel Xeon)."]}}